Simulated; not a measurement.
{"formula": "CsBi4Te6", "space_group": "C2/m", "property": "relaxed structure and formation energy", "method": {"name": "r²SCAN+rVV10", "program": "dft", "known_error": "On compounds with a large volume per atom in our tests, it missed measured formation enthalpies by 0.06 eV per atom and volumes by 1.7% on average. Its competing phases and elements may have used any of our builds. Put on one zero, their energies agreed within 0.13 meV per atom in nine of ten, but about one magnetic run in fifty ended in another state."}, "notes": ["The hull is built from a list of measured and predicted phases of these elements, in the same method. Most of those were relaxed by a learned potential and then loosely by DFT, which in a few left the potential's cell as it was.", "Without spin–orbit coupling, which lowers free atoms of Tl, Pb, Bi and Po, the cohesive energy is too high.", "A label such as Cs1 counts that element's sites, in the structure's order.", "The formation energy is relative to bcc Cs, rhombohedral Bi and trigonal Te.", "Without spin–orbit coupling, the gap in r²SCAN+rVV10 of a compound of Pb, Bi or Po can be far wider than the real one, as it is in PbTe and Bi₂Te₃.", "With spin–orbit coupling a gap in r²SCAN+rVV10 is usually too narrow, so it needn't be nearer the real one than the gap without."], "caution": "Some of these results are doubtful; see the notes after them.", "structure": {"cell": {"a": 52.026, "b": 4.397, "c": 14.53, "beta": 101.23}, "sites": [["Cs", "4i", 0.0542, 0, 0.0111], ["Cs", "4i", 0.3129, 0, 0.9845], ["Bi", "4i", 0.0149, 0, 0.2931], ["Bi", "4i", 0.0404, 0, 0.6387], ["Bi", "4i", 0.1359, 0, 0.2515], ["Bi", "4i", 0.1634, 0, 0.5912], ["Bi", "4i", 0.2646, 0, 0.2431], ["Bi", "4i", 0.2873, 0, 0.5894], ["Bi", "4i", 0.3848, 0, 0.223], ["Bi", "4i", 0.4105, 0, 0.5605], ["Te", "4i", 0.0808, 0, 0.2882], ["Te", "4i", 0.1055, 0, 0.6006], ["Te", "4i", 0.1244, 0, 0.9186], ["Te", "4i", 0.2027, 0, 0.2576], ["Te", "4i", 0.2251, 0, 0.575], ["Te", "4i", 0.2393, 0, 0.8976], ["Te", "4i", 0.3242, 0, 0.2592], ["Te", "4i", 0.346, 0, 0.5721], ["Te", "4i", 0.3775, 0, 0.8881], ["Te", "4i", 0.4418, 0, 0.2182], ["Te", "4i", 0.4665, 0, 0.5345], ["Te", "4i", 0.4922, 0, 0.8523]], "relaxed_in": "r²SCAN+rVV10", "before_relaxation": {"source": "a measured one from the Crystallography Open Database", "space_group": "C2/m", "cell": {"a": 51.68, "b": 4.385, "c": 14.458, "beta": 101.48}, "sites": [["Cs", "4i", 0.0544, 0, 0.0091], ["Cs", "4i", 0.313, 0, 0.984], ["Bi", "4i", 0.015, 0, 0.2875], ["Bi", "4i", 0.0395, 0, 0.636], ["Bi", "4i", 0.1362, 0, 0.2502], ["Bi", "4i", 0.1627, 0, 0.5917], ["Bi", "4i", 0.2647, 0, 0.2411], ["Bi", "4i", 0.2876, 0, 0.5888], ["Bi", "4i", 0.3856, 0, 0.2222], ["Bi", "4i", 0.4115, 0, 0.5632], ["Te", "4i", 0.0799, 0, 0.2845], ["Te", "4i", 0.1043, 0, 0.6001], ["Te", "4i", 0.1235, 0, 0.921], ["Te", "4i", 0.202, 0, 0.2563], ["Te", "4i", 0.2249, 0, 0.5766], ["Te", "4i", 0.2396, 0, 0.9015], ["Te", "4i", 0.3245, 0, 0.2572], ["Te", "4i", 0.3467, 0, 0.5726], ["Te", "4i", 0.3772, 0, 0.891], ["Te", "4i", 0.4426, 0, 0.2194], ["Te", "4i", 0.4678, 0, 0.5388], ["Te", "4i", 0.4924, 0, 0.8594]]}}, "values": {"formation_energy_eV_per_atom": -0.438, "energy_above_hull_meV_per_atom": 7, "cohesive_energy_eV_per_atom": 2.8, "band_gap_eV": 0.54, "gap_is_direct": false, "least_direct_gap_eV": 0.56, "density_g_per_cm3": 7.07, "volume_Å3_per_atom": 37.05, "magnetic_order": "none", "formation_energy_with_spin_orbit_eV_per_atom": -0.378, "band_gap_with_spin_orbit_eV": 0.0, "states_at_fermi_level_with_spin_orbit_per_eV_per_atom": null, "dimensions_of_bonding": 3, "is_polar": false, "nearest_neighbours_Å": {"Bi–Te": 2.98, "Cs–Te": 3.79}, "neighbours": {"Cs1": "10 Te at 3.99 to 4.20 Å", "Cs2": "9 Te at 3.79 to 4.11 Å", "Bi1 and Bi2": "5 Te at 3.02 to 3.54 Å and 1 Bi at 3.22 Å", "Bi3 and Bi5": "6 Te at 2.98 to 3.46 Å", "Bi4, Bi6, Bi7 and Bi8": "6 Te at 2.98 to 3.39 Å", "Te1": "4 Bi (1 at 3.02, 2 at 3.08 and 1 at 3.44 Å) and 1 Cs at 3.99 Å", "Te2, Te5 and Te8": "6 Bi at 3.04 to 3.54 Å", "Te3, Te6 and Te9": "2 Bi at 2.98 to 2.99 Å (95° apart) and 3 Cs at 3.79 to 4.19 Å", "Te4": "4 Bi (2 at 3.10, 1 at 3.27 and 1 at 3.46 Å) and 2 Cs at 4.09 Å", "Te7": "4 Bi (1 at 3.06, 2 at 3.07 and 1 at 3.30 Å) and 1 Cs at 3.92 Å", "Te10": "3 Bi (1 at 2.98 and 2 at 3.04 Å) and 2 Cs at 4.03 Å", "Te11": "5 Bi (1 at 3.01, 2 at 3.31 and 2 at 3.33 Å)", "Te12": "2 Bi at 3.02 Å (93° apart) and 4 Cs (2 at 4.06 and 2 at 4.20 Å)"}, "lowest_mixture_of_other_formulas": [{"formula": "CsBi3Te5", "space_group": "Pnma", "share_of_atoms": 0.818, "formation_energy_eV_per_atom": -0.493, "structure_is_by_analogy": true}, {"formula": "Bi4Te3", "space_group": "R-3m", "share_of_atoms": 0.106, "formation_energy_eV_per_atom": -0.202, "structure_is_from": "the Materials Project"}, {"formula": "Bi2Te3", "space_group": "R-3m", "share_of_atoms": 0.076, "formation_energy_eV_per_atom": -0.268, "structure_is_from": "the Materials Project"}], "energy_above_that_mixture_meV_per_atom": 7}, "measured": ["Measured at an unlisted temperature: a = 51.680 Å, b = 4.385 Å, c = 14.458 Å and β = 101.48° (Lin et al., Dalton Transactions, 2016; COD 7039715). The relaxed volume is 1.5% larger. In the measured cell, the relaxed fractional coordinates put every atom within 0.11 Å of its measured place.", "Measured: band gap 0.08 eV (approximate).", "Measured: band gap 0.1 eV (approximate value).", "Measured: band gap 0.1 eV (powder, 295 K, infrared diffuse reflectance).", "Measured: density 7.088 g/cm³ (single crystal, 293 K, X-ray density, single-crystal X-ray diffraction).", "Measured: volume 36.49 Å³/atom (293 K, diffraction)."], "notes_on_the_results": {"notes": ["DFT reaches this structure both by itself and after a learned potential has taken the relaxation's first steps. No distortion of lower symmetry was looked for, except any that an order of spins or orbitals brings, so the crystal may be unstable against one.", "The values with spin–orbit coupling rest on a further run, with no atom moved. All the others leave it out. In our tests on four compounds of Pb, formation energies lay 0.12 eV per atom below measured enthalpies on average without the coupling, and 0.03 below with it. Its states at the Fermi level have no value with spin–orbit coupling, since the mesh of k-points doesn't resolve so few.", "With a gap as narrow as this crystal's, r²SCAN+rVV10 can put the wrong valley lowest, as it does in Ge.", "Through its 5 to 6 Te, each Bi shares edges with 5 to 11 Bi, and corners with 3 to 4 Bi (Bi–Te–Bi 167 to 178°). That count leaves out Cs.", "No other structure of this formula was found to lie lower.", "The relaxed crystal is itself among the listed phases, and the Materials Project or the COD lists a sample in its space group.", "No moments survive from a start with parallel spins.", "The band gap is indirect, from Γ to a point near k = (0.45, 0, −0.16). At their nearest, the two edges' k-points lie 0.08 Å⁻¹ apart. The least direct gap lies at a point near k = (0.52, 0, −0.04). Here k is in the reciprocal axes of the conventional cell.", "With spin–orbit coupling any gap is at most 0.05 eV."]}, "run_times": {"relaxation_and_ground_state": ["The learned potential PET-MAD, first guess at the structure, which DFT may not use (44 atoms): 12 s on 4 vCPUs (AMD EPYC).", "r²SCAN+rVV10 single point, 3 runs (44 atoms): from 24 s (20 k-points) to 45 s (20 k-points, spin-polarised) on 16 vCPUs (AMD EPYC), summing to 1.9 min.", "r²SCAN+rVV10 relaxation, 3 runs (44 atoms): from 40 s (40 k-points, 2 steps) to 3.8 min (40 k-points, 9 steps) on 16 vCPUs, summing to 7.2 min.", "r²SCAN+rVV10 single point with band energies, 4 runs (44 atoms, 40 k-points): from 51 s (bands at 20 k-points) to 1.9 min (bands at 30 k-points) on 16 vCPUs, summing to 5.5 min.", "r²SCAN+rVV10+SOC single point with band energies (44 atoms, 20 k-points, bands at 12 k-points): 2.4 min on 16 vCPUs (AMD EPYC).", "r²SCAN+rVV10+SOC single point with density of states (44 atoms, 40 k-points, 320-point k-mesh for the density of states): 2.4 h on 32 vCPUs (Intel Xeon).", "Together these used 83 vCPU-hours."]}}